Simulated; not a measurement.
{"series": "recombinative desorption, as the face changes (reaction: H* + H* → H₂(g); crystal: Si; cover of the other sites: H)", "what_changes": "the face", "about": "These values are gathered from the members' own records, and the series may have further members that aren't given here. A pair of members is compared in the methods that have both. The methods disagree on it if two put it in opposite orders, each by more than any stated margin, and it's otherwise too close to tell if one is within that margin. Signs are counted likewise. A percentage is null where the mean size is within the margin. Agreement between methods doesn't show that they're right.", "quantities": [{"quantity": "the barrier from the lowest earlier minimum on the surface to the saddle, in eV", "methods_and_checks": [{"for": ["(001)-2×1 in a cell of four dimers, at the two atoms of one dimer (Si–H and Si–H)", "(001)-2×1, at the two atoms of one dimer (Si–H and Si–H)", "(110), at two bonded surface atoms (Si–H and Si–H)"], "about": "Plane-wave PAW DFT on slabs in the DFT code, with no zero-point terms. A learned potential proposed the structures, r²SCAN+rVV10 converged them, and any other method is a single point on those. This sort of step missed our check against measurements. Against 6 measured barriers to the desorption of H₂ from Si, Ge and diamond, and of HCl and HBr from Ge, with zero-point terms added and the lowest of our mechanisms for each, r²SCAN+rVV10 was off by 0.33 eV on average (15% of their mean size), and too high in 4. On the same structures the error was 0.34 eV (15%) in HSE06-D3(BJ), 0.43 eV (19%) in rev-vdW-DF2, 0.49 eV (21%) in RPBE. Of 8 differences over 0.3 eV between those cases, r²SCAN+rVV10 had the right sign in 8, and was off by 0.63 eV (39%) on average. Most of the references rest on desorption peaks with an assumed prefactor, and are uncertain by about 15%. The largest misses, on diamond, are each for one mechanism. RPBE has no dispersion term, so can put a state that dispersion binds, as it does a large adsorbed molecule, far too high. The methods' agreement is therefore also counted without it. A value “on a cluster” is a hybrid's on the slab, corrected to the named method on a cluster that is cut from it, and so isn't independent of that hybrid's."}, {"for": ["(001)-2×1 with rebonded SB steps, at two neighbouring rebonded atoms at a step's foot (Si–H and Si–H)", "(001)-2×1 with unrebonded SB steps, at two neighbouring atoms of a step's edge (Si–H and Si–H)", "(111), at two neighbouring top atoms (Si–H and Si–H)"], "about": "Plane-wave PAW DFT on slabs in the DFT code, with no zero-point terms. A learned potential proposed the structures, r²SCAN+rVV10 converged them, and any other method is a single point on those. This sort of step missed our check against measurements. Against 6 measured barriers to the desorption of H₂ from Si, Ge and diamond, and of HCl and HBr from Ge, with zero-point terms added and the lowest of our mechanisms for each, r²SCAN+rVV10 was off by 0.33 eV on average (15% of their mean size), and too high in 4. On the same structures the error was 0.34 eV (15%) in HSE06-D3(BJ), 0.43 eV (19%) in rev-vdW-DF2, 0.49 eV (21%) in RPBE. Of 8 differences over 0.3 eV between those cases, r²SCAN+rVV10 had the right sign in 8, and was off by 0.63 eV (39%) on average. Most of the references rest on desorption peaks with an assumed prefactor, and are uncertain by about 15%. The largest misses, on diamond, are each for one mechanism. RPBE has no dispersion term, so can put a state that dispersion binds, as it does a large adsorbed molecule, far too high. The methods' agreement is therefore also counted without it."}], "members": [{"member": "(001)-2×1 in a cell of four dimers, at the two atoms of one dimer (Si–H and Si–H)", "r²SCAN+rVV10": 2.68, "CCSD(T) on a cluster": 2.87, "HSE06-D3(BJ)": 2.64, "rev-vdW-DF2": 2.52, "RPBE": 2.53, "ωB97M-V on a cluster": 2.86}, {"member": "(001)-2×1 with rebonded SB steps, at two neighbouring rebonded atoms at a step's foot (Si–H and Si–H)", "r²SCAN+rVV10": 2.35, "HSE06-D3(BJ)": 2.31, "rev-vdW-DF2": 2.1, "RPBE": 2.14, "ωB97M-V": 2.82}, {"member": "(001)-2×1 with unrebonded SB steps, at two neighbouring atoms of a step's edge (Si–H and Si–H)", "note": "Its own record lists a doubt.", "r²SCAN+rVV10": 2.41, "HSE06-D3(BJ)": 2.39, "rev-vdW-DF2": 2.21, "RPBE": 2.28}, {"member": "(001)-2×1, at the two atoms of one dimer (Si–H and Si–H)", "r²SCAN+rVV10": 2.69, "CCSD(T) on a cluster": 2.88, "HSE06-D3(BJ)": 2.65, "rev-vdW-DF2": 2.52, "RPBE": 2.54, "ωB97M-V on a cluster": 2.86}, {"member": "(110), at two bonded surface atoms (Si–H and Si–H)", "r²SCAN+rVV10": 2.85, "CCSD(T) on a cluster": 3.08, "HSE06-D3(BJ)": 2.83, "rev-vdW-DF2": 2.7, "RPBE": 2.72, "ωB97M-V on a cluster": 3.05}, {"member": "(111), at two neighbouring top atoms (Si–H and Si–H)", "r²SCAN+rVV10": 2.43, "HSE06-D3(BJ)": 2.41, "rev-vdW-DF2": 2.2, "RPBE": 2.26}], "agreement": {"margin": 0.03, "all methods but CCSD(T) on a cluster and RPBE and ωB97M-V on a cluster": {"on_each_member's_sign": {"agree": 6, "disagree": 0}, "on_each_pair's_order": {"agree": 13, "disagree": 0, "too_close_to_tell": 2}}, "all methods": {"on_each_member's_sign": {"agree": 6, "disagree": 0}, "on_each_pair's_order": {"agree": 13, "disagree": 0, "too_close_to_tell": 2}}, "HSE06-D3(BJ) against r²SCAN+rVV10": {"on_each_member's_sign": {"agree": 6, "disagree": 0}, "on_each_pair's_order": {"agree": 13, "disagree": 0, "too_close_to_tell": 2}, "mean_difference": -0.03, "mean_absolute_difference_as_percent_of_the_mean_size": 1.2, "mean_absolute_difference_in_changes_between_members_as_percent_of_their_mean_size": 5.0}, "rev-vdW-DF2 against r²SCAN+rVV10": {"on_each_member's_sign": {"agree": 6, "disagree": 0}, "on_each_pair's_order": {"agree": 13, "disagree": 0, "too_close_to_tell": 2}, "mean_difference": -0.193, "mean_absolute_difference_as_percent_of_the_mean_size": 7.5, "mean_absolute_difference_in_changes_between_members_as_percent_of_their_mean_size": 20.6}, "RPBE against r²SCAN+rVV10": {"on_each_member's_sign": {"agree": 6, "disagree": 0}, "on_each_pair's_order": {"agree": 13, "disagree": 0, "too_close_to_tell": 2}, "mean_difference": -0.157, "mean_absolute_difference_as_percent_of_the_mean_size": 6.1, "mean_absolute_difference_in_changes_between_members_as_percent_of_their_mean_size": 14.5}, "CCSD(T) on a cluster against r²SCAN+rVV10": {"on_each_member's_sign": {"agree": 3, "disagree": 0}, "on_each_pair's_order": {"agree": 2, "disagree": 0, "too_close_to_tell": 1}, "mean_difference": 0.203, "mean_absolute_difference_as_percent_of_the_mean_size": 7.4, "mean_absolute_difference_in_changes_between_members_as_percent_of_their_mean_size": 23.5}, "ωB97M-V on a cluster against r²SCAN+rVV10": {"on_each_member's_sign": {"agree": 3, "disagree": 0}, "on_each_pair's_order": {"agree": 2, "disagree": 0, "too_close_to_tell": 1}, "mean_difference": 0.183, "mean_absolute_difference_as_percent_of_the_mean_size": 6.7, "mean_absolute_difference_in_changes_between_members_as_percent_of_their_mean_size": 17.6}}}, {"quantity": "the largest rise on the whole way from the reactants to the products, any desorption included, in eV", "methods_and_checks": [{"for": ["(001)-2×1 in a cell of four dimers, at the two atoms of one dimer (Si–H and Si–H)", "(001)-2×1, at the two atoms of one dimer (Si–H and Si–H)", "(110), at two bonded surface atoms (Si–H and Si–H)"], "about": "Plane-wave PAW DFT on slabs in the DFT code, with no zero-point terms. A learned potential proposed the structures, r²SCAN+rVV10 converged them, and any other method is a single point on those. This sort of step missed our check against measurements. Against 6 measured barriers to the desorption of H₂ from Si, Ge and diamond, and of HCl and HBr from Ge, with zero-point terms added and the lowest of our mechanisms for each, r²SCAN+rVV10 was off by 0.33 eV on average (15% of their mean size), and too high in 4. On the same structures the error was 0.34 eV (15%) in HSE06-D3(BJ), 0.43 eV (19%) in rev-vdW-DF2, 0.49 eV (21%) in RPBE. Of 8 differences over 0.3 eV between those cases, r²SCAN+rVV10 had the right sign in 8, and was off by 0.63 eV (39%) on average. Most of the references rest on desorption peaks with an assumed prefactor, and are uncertain by about 15%. The largest misses, on diamond, are each for one mechanism. RPBE has no dispersion term, so can put a state that dispersion binds, as it does a large adsorbed molecule, far too high. The methods' agreement is therefore also counted without it. A value “on a cluster” is a hybrid's on the slab, corrected to the named method on a cluster that is cut from it, and so isn't independent of that hybrid's."}, {"for": ["(001)-2×1 with rebonded SB steps, at two neighbouring rebonded atoms at a step's foot (Si–H and Si–H)", "(001)-2×1 with unrebonded SB steps, at two neighbouring atoms of a step's edge (Si–H and Si–H)", "(111), at two neighbouring top atoms (Si–H and Si–H)"], "about": "Plane-wave PAW DFT on slabs in the DFT code, with no zero-point terms. A learned potential proposed the structures, r²SCAN+rVV10 converged them, and any other method is a single point on those. This sort of step missed our check against measurements. Against 6 measured barriers to the desorption of H₂ from Si, Ge and diamond, and of HCl and HBr from Ge, with zero-point terms added and the lowest of our mechanisms for each, r²SCAN+rVV10 was off by 0.33 eV on average (15% of their mean size), and too high in 4. On the same structures the error was 0.34 eV (15%) in HSE06-D3(BJ), 0.43 eV (19%) in rev-vdW-DF2, 0.49 eV (21%) in RPBE. Of 8 differences over 0.3 eV between those cases, r²SCAN+rVV10 had the right sign in 8, and was off by 0.63 eV (39%) on average. Most of the references rest on desorption peaks with an assumed prefactor, and are uncertain by about 15%. The largest misses, on diamond, are each for one mechanism. RPBE has no dispersion term, so can put a state that dispersion binds, as it does a large adsorbed molecule, far too high. The methods' agreement is therefore also counted without it."}], "members": [{"member": "(001)-2×1 in a cell of four dimers, at the two atoms of one dimer (Si–H and Si–H)", "r²SCAN+rVV10": 2.68, "CCSD(T) on a cluster": 2.87, "HSE06-D3(BJ)": 2.64, "rev-vdW-DF2": 2.52, "RPBE": 2.53, "ωB97M-V on a cluster": 2.86}, {"member": "(001)-2×1 with rebonded SB steps, at two neighbouring rebonded atoms at a step's foot (Si–H and Si–H)", "r²SCAN+rVV10": 2.35, "HSE06-D3(BJ)": 2.35, "rev-vdW-DF2": 2.26, "RPBE": 2.14, "ωB97M-V": 2.82}, {"member": "(001)-2×1 with unrebonded SB steps, at two neighbouring atoms of a step's edge (Si–H and Si–H)", "note": "Its own record lists a doubt.", "r²SCAN+rVV10": 2.41, "HSE06-D3(BJ)": 2.39, "rev-vdW-DF2": 2.25, "RPBE": 2.28}, {"member": "(001)-2×1, at the two atoms of one dimer (Si–H and Si–H)", "r²SCAN+rVV10": 2.69, "CCSD(T) on a cluster": 2.88, "HSE06-D3(BJ)": 2.65, "rev-vdW-DF2": 2.52, "RPBE": 2.54, "ωB97M-V on a cluster": 2.86}, {"member": "(110), at two bonded surface atoms (Si–H and Si–H)", "r²SCAN+rVV10": 2.85, "CCSD(T) on a cluster": 3.08, "HSE06-D3(BJ)": 2.83, "rev-vdW-DF2": 2.7, "RPBE": 2.72, "ωB97M-V on a cluster": 3.05}, {"member": "(111), at two neighbouring top atoms (Si–H and Si–H)", "r²SCAN+rVV10": 2.43, "HSE06-D3(BJ)": 2.41, "rev-vdW-DF2": 2.28, "RPBE": 2.26}], "agreement": {"margin": 0.03, "all methods but CCSD(T) on a cluster and RPBE and ωB97M-V on a cluster": {"on_each_member's_sign": {"agree": 6, "disagree": 0}, "on_each_pair's_order": {"agree": 11, "disagree": 0, "too_close_to_tell": 4}}, "all methods": {"on_each_member's_sign": {"agree": 6, "disagree": 0}, "on_each_pair's_order": {"agree": 11, "disagree": 0, "too_close_to_tell": 4}}, "HSE06-D3(BJ) against r²SCAN+rVV10": {"on_each_member's_sign": {"agree": 6, "disagree": 0}, "on_each_pair's_order": {"agree": 13, "disagree": 0, "too_close_to_tell": 2}, "mean_difference": -0.0233, "mean_absolute_difference_as_percent_of_the_mean_size": 0.9, "mean_absolute_difference_in_changes_between_members_as_percent_of_their_mean_size": 7.2}, "rev-vdW-DF2 against r²SCAN+rVV10": {"on_each_member's_sign": {"agree": 6, "disagree": 0}, "on_each_pair's_order": {"agree": 11, "disagree": 0, "too_close_to_tell": 4}, "mean_difference": -0.147, "mean_absolute_difference_as_percent_of_the_mean_size": 5.7, "mean_absolute_difference_in_changes_between_members_as_percent_of_their_mean_size": 12.3}, "RPBE against r²SCAN+rVV10": {"on_each_member's_sign": {"agree": 6, "disagree": 0}, "on_each_pair's_order": {"agree": 13, "disagree": 0, "too_close_to_tell": 2}, "mean_difference": -0.157, "mean_absolute_difference_as_percent_of_the_mean_size": 6.1, "mean_absolute_difference_in_changes_between_members_as_percent_of_their_mean_size": 14.5}, "CCSD(T) on a cluster against r²SCAN+rVV10": {"on_each_member's_sign": {"agree": 3, "disagree": 0}, "on_each_pair's_order": {"agree": 2, "disagree": 0, "too_close_to_tell": 1}, "mean_difference": 0.203, "mean_absolute_difference_as_percent_of_the_mean_size": 7.4, "mean_absolute_difference_in_changes_between_members_as_percent_of_their_mean_size": 23.5}, "ωB97M-V on a cluster against r²SCAN+rVV10": {"on_each_member's_sign": {"agree": 3, "disagree": 0}, "on_each_pair's_order": {"agree": 2, "disagree": 0, "too_close_to_tell": 1}, "mean_difference": 0.183, "mean_absolute_difference_as_percent_of_the_mean_size": 6.7, "mean_absolute_difference_in_changes_between_members_as_percent_of_their_mean_size": 17.6}}}, {"quantity": "the reaction energy, in eV", "methods_and_checks": [{"for": ["(001)-2×1 in a cell of four dimers, at the two atoms of one dimer (Si–H and Si–H)", "(001)-2×1, at the two atoms of one dimer (Si–H and Si–H)", "(110), at two bonded surface atoms (Si–H and Si–H)"], "about": "Plane-wave PAW DFT on slabs in the DFT code, with no zero-point terms. A learned potential proposed the structures, r²SCAN+rVV10 converged them, and any other method is a single point on those. This sort of step missed our check against measurements. Against 6 measured barriers to the desorption of H₂ from Si, Ge and diamond, and of HCl and HBr from Ge, with zero-point terms added and the lowest of our mechanisms for each, r²SCAN+rVV10 was off by 0.33 eV on average (15% of their mean size), and too high in 4. On the same structures the error was 0.34 eV (15%) in HSE06-D3(BJ), 0.43 eV (19%) in rev-vdW-DF2, 0.49 eV (21%) in RPBE. Of 8 differences over 0.3 eV between those cases, r²SCAN+rVV10 had the right sign in 8, and was off by 0.63 eV (39%) on average. Most of the references rest on desorption peaks with an assumed prefactor, and are uncertain by about 15%. The largest misses, on diamond, are each for one mechanism. RPBE has no dispersion term, so can put a state that dispersion binds, as it does a large adsorbed molecule, far too high. The methods' agreement is therefore also counted without it. A value “on a cluster” is a hybrid's on the slab, corrected to the named method on a cluster that is cut from it, and so isn't independent of that hybrid's."}, {"for": ["(001)-2×1 with rebonded SB steps, at two neighbouring rebonded atoms at a step's foot (Si–H and Si–H)", "(001)-2×1 with unrebonded SB steps, at two neighbouring atoms of a step's edge (Si–H and Si–H)", "(111), at two neighbouring top atoms (Si–H and Si–H)"], "about": "Plane-wave PAW DFT on slabs in the DFT code, with no zero-point terms. A learned potential proposed the structures, r²SCAN+rVV10 converged them, and any other method is a single point on those. This sort of step missed our check against measurements. Against 6 measured barriers to the desorption of H₂ from Si, Ge and diamond, and of HCl and HBr from Ge, with zero-point terms added and the lowest of our mechanisms for each, r²SCAN+rVV10 was off by 0.33 eV on average (15% of their mean size), and too high in 4. On the same structures the error was 0.34 eV (15%) in HSE06-D3(BJ), 0.43 eV (19%) in rev-vdW-DF2, 0.49 eV (21%) in RPBE. Of 8 differences over 0.3 eV between those cases, r²SCAN+rVV10 had the right sign in 8, and was off by 0.63 eV (39%) on average. Most of the references rest on desorption peaks with an assumed prefactor, and are uncertain by about 15%. The largest misses, on diamond, are each for one mechanism. RPBE has no dispersion term, so can put a state that dispersion binds, as it does a large adsorbed molecule, far too high. The methods' agreement is therefore also counted without it."}], "members": [{"member": "(001)-2×1 in a cell of four dimers, at the two atoms of one dimer (Si–H and Si–H)", "r²SCAN+rVV10": 2.22, "CCSD(T) on a cluster": 2.19, "HSE06-D3(BJ)": 2.2, "rev-vdW-DF2": 1.96, "RPBE": 1.84, "ωB97M-V on a cluster": 2.3}, {"member": "(001)-2×1 with rebonded SB steps, at two neighbouring rebonded atoms at a step's foot (Si–H and Si–H)", "r²SCAN+rVV10": 2.33, "HSE06-D3(BJ)": 2.35, "rev-vdW-DF2": 2.26, "RPBE": 2.11, "ωB97M-V": 2.73}, {"member": "(001)-2×1 with unrebonded SB steps, at two neighbouring atoms of a step's edge (Si–H and Si–H)", "note": "Its own record lists a doubt.", "r²SCAN+rVV10": 2.28, "HSE06-D3(BJ)": 2.32, "rev-vdW-DF2": 2.25, "RPBE": 2.04}, {"member": "(001)-2×1, at the two atoms of one dimer (Si–H and Si–H)", "r²SCAN+rVV10": 2.23, "CCSD(T) on a cluster": 2.19, "HSE06-D3(BJ)": 2.2, "rev-vdW-DF2": 1.97, "RPBE": 1.85, "ωB97M-V on a cluster": 2.31}, {"member": "(110), at two bonded surface atoms (Si–H and Si–H)", "r²SCAN+rVV10": 2.28, "CCSD(T) on a cluster": 2.27, "HSE06-D3(BJ)": 2.25, "rev-vdW-DF2": 2.02, "RPBE": 1.88, "ωB97M-V on a cluster": 2.32}, {"member": "(111), at two neighbouring top atoms (Si–H and Si–H)", "r²SCAN+rVV10": 2.32, "HSE06-D3(BJ)": 2.33, "rev-vdW-DF2": 2.28, "RPBE": 2.11}], "agreement": {"margin": 0.03, "all methods but CCSD(T) on a cluster and RPBE and ωB97M-V on a cluster": {"on_each_member's_sign": {"agree": 6, "disagree": 0}, "on_each_pair's_order": {"agree": 10, "disagree": 0, "too_close_to_tell": 5}}, "all methods": {"on_each_member's_sign": {"agree": 6, "disagree": 0}, "on_each_pair's_order": {"agree": 8, "disagree": 0, "too_close_to_tell": 7}}, "HSE06-D3(BJ) against r²SCAN+rVV10": {"on_each_member's_sign": {"agree": 6, "disagree": 0}, "on_each_pair's_order": {"agree": 10, "disagree": 0, "too_close_to_tell": 5}, "mean_difference": -0.00167, "mean_absolute_difference_as_percent_of_the_mean_size": 1.1, "mean_absolute_difference_in_changes_between_members_as_percent_of_their_mean_size": 64.6}, "rev-vdW-DF2 against r²SCAN+rVV10": {"on_each_member's_sign": {"agree": 6, "disagree": 0}, "on_each_pair's_order": {"agree": 10, "disagree": 0, "too_close_to_tell": 5}, "mean_difference": -0.153, "mean_absolute_difference_as_percent_of_the_mean_size": 6.7, "mean_absolute_difference_in_changes_between_members_as_percent_of_their_mean_size": 243.9}, "RPBE against r²SCAN+rVV10": {"on_each_member's_sign": {"agree": 6, "disagree": 0}, "on_each_pair's_order": {"agree": 11, "disagree": 0, "too_close_to_tell": 4}, "mean_difference": -0.305, "mean_absolute_difference_as_percent_of_the_mean_size": 13.4, "mean_absolute_difference_in_changes_between_members_as_percent_of_their_mean_size": 191.5}, "CCSD(T) on a cluster against r²SCAN+rVV10": {"on_each_member's_sign": {"agree": 3, "disagree": 0}, "on_each_pair's_order": {"agree": 2, "disagree": 0, "too_close_to_tell": 1}, "mean_difference": -0.0267, "mean_absolute_difference_as_percent_of_the_mean_size": 1.2, "mean_absolute_difference_in_changes_between_members_as_percent_of_their_mean_size": 50.0}, "ωB97M-V on a cluster against r²SCAN+rVV10": {"on_each_member's_sign": {"agree": 3, "disagree": 0}, "on_each_pair's_order": {"agree": 0, "disagree": 0, "too_close_to_tell": 3}, "mean_difference": 0.0667, "mean_absolute_difference_as_percent_of_the_mean_size": 3.0, "mean_absolute_difference_in_changes_between_members_as_percent_of_their_mean_size": 66.7}}}]}